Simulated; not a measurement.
{"formula": "ZrS2", "space_group": "R-3m", "property": "orbital make-up of the electronic states", "method": {"name": "r²SCAN+rVV10, with Löwdin's projections of the states", "program": "our DFT code", "known_error": "In our tests on 61 crystals, our DFT code and VASP agreed within 0.05 eV on a centre and 1 point on a share nine times in ten, but another choice of orbitals often changes a share by 10 to 60% of itself, and typically moves a centre by 0.1 eV, or by 0.3 for an early metal's d and 0.7 for a metal's p."}, "notes": ["Our DFT code projects the states on free atoms' orbitals, made orthogonal by Löwdin's method, and our own script averages over energy, so counts and shares are approximate.", "A shell's centre is the mean energy of the middle 80% of its filled states, over all its element's atoms, and its marks are the means around their 10% and 90% points. Its count includes its share of the bonds, so a formally empty shell has one too.", "Energies are from the valence-band top, and states are counted down to −17 eV. A shell may have gaps between its marks, so its centre is a mean and needn't be a level. Weight in a distant band can pull a mark far out, and the centre too.", "The shares of the highest filled and the lowest empty state are means over any states that are degenerate with them. Those within 0.3 eV can differ, since a flatter band nearby can outweigh that state.", "The rest of the states lies in shells that aren't named, such as most elements' outer s, or in no orbital, as between the atoms. Most metals' empty p shells aren't projected on, so their neighbours' counts and shares take in part of that weight.", "The remaining notes are on the crystal's structure and ground state.", "The gap in r²SCAN+rVV10 is typically 20 to 30% too narrow, by our tests."], "structure": {"cell": {"a": 3.676, "c": 35.553}, "sites": [["Zr", "6c", 0, 0, 0.0824], ["S", "6c", 0, 0, 0.2104], ["S", "6c", 0, 0, 0.3752]], "relaxed_in": "r²SCAN+rVV10", "starting_structure": "a calculated one from the Alexandria database"}, "values": {"filled_shells": {"Zr 4d": {"electrons_per_atom": 2.6, "centre_eV": null, "lower_mark_eV": null, "upper_mark_eV": -1.6}, "S 3p": {"electrons_per_atom": 4.6, "centre_eV": -2.33, "lower_mark_eV": -3.8, "upper_mark_eV": -0.8}}, "shares_within_0.3_eV_of_the_valence_band_top_percent": {"S 3p": 96, "Zr 4d": 2, "the rest": 2}, "shares_within_0.3_eV_of_the_conduction_band_bottom_percent": {"Zr 4d": 74, "S 3p": 19, "the rest": 7}, "shares_of_the_highest_filled_state_percent": {"S 3p": 98, "the rest": 2}, "shares_of_the_lowest_empty_state_percent": {"Zr 4d": 76, "S 3p": 17, "the rest": 6}}, "ground_state": {"method": "r²SCAN+rVV10", "program": "our DFT code", "energy_above_hull_meV_per_atom": 0, "magnetic_order": "none"}, "notes_on_the_results": {"notes": ["Part of Zr 4d lies far down, among the s bands, which pull its lower mark down to −10.1 eV, and can pull its centre too, which comes out at −3.42 eV, so neither is given as a value."]}, "run_times": {"this_property": ["Our DFT code, r²SCAN+rVV10 single point with density of states (6 atoms, 8×8×8 k-mesh, 18×18×18 k-mesh for the density of states): 17 s on 16 vCPUs (AMD EPYC)."]}}